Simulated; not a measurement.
{"title": "On bare wurtzite ZnO(10-10), one Zn atom takes 2 Cl and then 2 PMe₃", "sort": "ligand addition", "process": "A model of a step in thermal atomic layer etching. Materials and reagents are varied systematically, so this pair needn't be a known or workable etch.", "surface": "bare wurtzite ZnO(10-10). The reacting atom is one of the top Zn atoms, chosen for its low coordination. It starts with 3 O as neighbours.", "notation": "Each energy is that of its equation's right side less the left, so it's negative where energy is released. What isn't in square brackets is a gas. PMe₃ is trimethylphosphine.", "series": [{"series": "On oxides, a metal atom takes 2 Cl and then 2 PMe₃", "what_changes": "the surface", "here": "bare wurtzite ZnO(10-10)"}, {"series": "On bare wurtzite ZnO(10-10), one Zn atom takes 2 Cl and then 2 of a neutral base", "what_changes": "the ligand", "here": "PMe₃"}, {"series": "On bare wurtzite ZnO(10-10), one Zn atom takes 2 Cl and then one PMe₃ after another", "what_changes": "their number", "here": 2}], "method": {"slab": "The slab was cut from the bulk crystal, with 4 bilayers, of which the lowest 2 are held. Its back is bare and relaxed. For this record DFT relaxed all but the 64 held atoms of the slab's 128 (Zn₆₄O₆₄), in a periodic cell of 12.23 by 12.23 Å at 116° (1.34 nm²) that is 30 Å high.", "dft": "Plane-wave PAW DFT in our DFT code, with a cutoff of 570 eV (around which the plane waves fade out), the Γ point alone, Gaussian smearing of 0.02 eV and a dipole correction. Each gas is one molecule in a box, at the same cutoff. Structures were converged on r²SCAN+rVV10's own forces, to 0.03 eV/Å unless a doubt says otherwise, by our optimiser, in which a learned potential only chooses the next point. Each energy is then a single point with a search for lower electronic states, magnetic ones included. The values in HSE06-D3(BJ), rev-vdW-DF2, RPBE and ωB97M-V are such single points on r²SCAN+rVV10's structures, and not those methods' own minima or saddles. RPBE has no dispersion term, so can put a state that dispersion binds, as it does a large adsorbed molecule, far too high.", "search": "Each changed surface was searched with the potential PET-MAD-S 1.6, learned from r²SCAN without spin, with D3(BJ) added, in 480 to 816 relaxations from random starts, short hot dynamics, ligands placed anew, hops of anions and hops of protons. Only forms in which every ligand is whole and bonded to the reacting atom, and no other metal atom has moved by over 1.6 Å, were counted. Those counts include a deeper search, from new starts and with more moves of anions, for the surface with 2 Cl and 1 PMe₃ on its Zn atom and 2 H on its O atoms, the surface with 2 Cl and 2 PMe₃ on its Zn atom and 2 H on its O atoms and the surface without its Zn atom and with 2 H in its place. Some of its starts had the Cl and OH where other ligands' searches had put them. The vacancy was also searched without the limit on moves, which gained 0.1 eV at most. Molecules' shapes and spins were searched with the learned potential OrbMol-v2. DFT relaxed the lowest one or few of each, and its own lowest is given. A lower form may exist.", "crystal": "The bulk crystal is ZnO in the space group P6_3mc, relaxed in r²SCAN+rVV10, with a 7×7×4 mesh of k-points."}, "known_errors": ["This sort of step hasn't been checked against measurements on surfaces.", "A search with twice the effort and another seed led DFT to a form of one of the changed surfaces over 0.1 eV lower in 11 of 46 repeated cases (by up to 1.33 eV). Those repeats were made without any deeper search. On halides, slabs with 1.5 to 2.1 times the atoms changed 12 cases' energies by 0.076 eV on average (2.1% of their mean size), and by at most 0.22. VASP, on the same structures and where it found the same total moments, changed 26 cases' energies by 0.035 eV on average (1.3% of their mean size), and by at most 0.18. A finer k-mesh changed 24 cases' energies by 0.007 eV on average (0.2% of their mean size), and by at most 0.08.", "With two or more ligands on the atom, one search alone can miss a far lower form. ", "Molecules and crystals passed our check of the changes between like cases, against measured or tabulated enthalpies, which include the vibrations that these energies lack. r²SCAN+rVV10's mean errors, with their shares of the enthalpies' mean size, were 0.17 eV (5%) for 19 sublimations of halides, 0.10 eV (9%) for 13 gaseous dimers and adducts, 0.31 eV (33%) for 9 gas reactions that each exchange two to four F for Cl (half of it from InF₃ alone) and 0.33 eV (35%) for 4 reactions that form gaseous acetylacetonates. In the first two groups its values mostly lie above the enthalpies. On r²SCAN+rVV10's structures the four shares were 4, 8, 50 and 52% in HSE06-D3(BJ); 11, 10, 39 and 46% in rev-vdW-DF2; 43, 42, 41 and 53% in RPBE; 4, 5, 35 and 24% in ωB97M-V.", "Energies are electronic ones, extrapolated to no smearing, with no zero-point, thermal or entropy terms and no spin–orbit coupling. They hold for this slab and coverage, and the slab's size wasn't varied for this case.", "These are differences between minima. No barrier was calculated, nor any decomposition of the ligands, and each gas is the one written molecule, though some would condense or form larger ones."], "values": [{"quantity": "energy to take up the last ligand", "definition": "[the surface with 2 Cl and 1 PMe₃ on its Zn atom and 2 H on its O atoms] + PMe₃ → [the surface with 2 Cl and 2 PMe₃ on its Zn atom and 2 H on its O atoms]", "eV": {"r²SCAN+rVV10": -1.28, "HSE06-D3(BJ)": -1.37, "rev-vdW-DF2": -1.11, "RPBE": -0.12, "ωB97M-V": -1.27}, "agreement": "The 4 methods with dispersion agree on the sign, and span 0.26 eV, or 20% of r²SCAN+rVV10's value. RPBE, without dispersion, has the same sign as r²SCAN+rVV10."}, {"quantity": "energy for the atom to leave with its ligands", "definition": "[the surface with 2 Cl and 2 PMe₃ on its Zn atom and 2 H on its O atoms] → [the surface without its Zn atom and with 2 H in its place] + ZnCl₂(PMe₃)₂", "eV": {"r²SCAN+rVV10": 3.59, "HSE06-D3(BJ)": 3.79, "rev-vdW-DF2": 3.09, "RPBE": 1.04, "ωB97M-V": 3.68}, "agreement": "The 4 methods with dispersion agree on the sign, and span 0.70 eV, or 19% of r²SCAN+rVV10's value. RPBE, without dispersion, has the same sign as r²SCAN+rVV10."}, {"quantity": "energy of the whole removal from this site", "definition": "[the starting surface] + 2 HCl + 2 PMe₃ → [the surface without its Zn atom and with 2 H in its place] + ZnCl₂(PMe₃)₂", "eV": {"r²SCAN+rVV10": -3.38, "HSE06-D3(BJ)": -3.36, "rev-vdW-DF2": -3.13, "RPBE": -2.85, "ωB97M-V": -3.24}, "agreement": "The 4 methods with dispersion agree on the sign, and span 0.25 eV, or 7% of r²SCAN+rVV10's value. RPBE, without dispersion, has the same sign as r²SCAN+rVV10."}, {"quantity": "energy of the whole removal from the bulk crystal", "definition": "[one Zn atom's share of the bulk crystal] + 2 HCl + 2 PMe₃ → ZnCl₂(PMe₃)₂ + H₂O", "eV": {"r²SCAN+rVV10": -2.13, "HSE06-D3(BJ)": -2.2, "rev-vdW-DF2": -2.03, "RPBE": -2.09, "ωB97M-V": -1.98}, "agreement": "The 4 methods with dispersion agree on the sign, and span 0.22 eV, or 10% of r²SCAN+rVV10's value. RPBE, without dispersion, has the same sign as r²SCAN+rVV10."}], "notes": ["In the search for the surface with 2 Cl and 1 PMe₃ on its Zn atom and 2 H on its O atoms, the learned potential met a form 0.45 eV below its own lowest, in which a ligand was no longer bonded to the reacting atom, and which DFT didn't calculate. That form was passed over, so the state may be metastable.", "With 2 Cl and 1 PMe₃, the Zn atom has moved 6.5 Å from its site, and is already partly removed.", "In the search for the surface with 2 Cl and 2 PMe₃ on its Zn atom and 2 H on its O atoms, the learned potential met a form 0.34 eV below its own lowest, in which a ligand was no longer bonded to the reacting atom, and which DFT didn't calculate. That form was passed over, so the state may be metastable.", "With 2 Cl and 2 PMe₃, the Zn atom has moved 7.1 Å from its site, and is already partly removed.", "With 2 Cl and 2 PMe₃, a ligand is mainly bonded to a neighbouring Zn atom."], "states": {"about": "All of these are r²SCAN+rVV10's, unless a key names another method. An atom's number is its place in the cell, and a bonded neighbour is any atom within about 1.3 times the sum of the covalent radii. A slab's gap and edges are those of the whole thin slab at its k-points, surface states and underside included, so they aren't the material's own. Where a molecule has no bound empty level, its LUMO is a state of its box. The dipole is the whole cell's, and is positive where its positive end is on top. Numbers differ from state to state. Positions are those of the reacting atom, its ligands and their bonded neighbours, or of the atoms around a vacancy, with the vacuum along +z.", "each": [{"state": "the starting surface", "formula": "Zn₆₄O₆₄", "bonded_neighbours_Å": {"Zn115": "O123 1.84, O107 1.91, O110 1.91"}, "bonds_that_tie_it_to_the_surface_Å": {"Zn115": [1.84, 1.91, 1.91]}, "bader_charges_e": {"Zn115": 1.25}, "gap_eV": {"r²SCAN+rVV10": 1.26, "HSE06-D3(BJ)": 2.55}, "band_edges_from_the_vacuum_eV": {"r²SCAN+rVV10": {"highest_filled": -5.91, "lowest_empty": -4.65}, "HSE06-D3(BJ)": {"highest_filled": -6.72, "lowest_empty": -4.17}}, "dipole_e_Å": -0.02, "positions_Å": "O107 -3.77 9.94 14.35; O110 -5.47 7.20 14.35; Zn115 -3.92 8.13 14.97; O123 -2.39 7.18 15.32"}, {"state": "the surface with 2 Cl and 1 PMe₃ on its Zn atom and 2 H on its O atoms", "formula": "Zn₆₄PC₃H₁₁O₆₄Cl₂", "other_starts_relaxed_by_dft_lie_higher_by_eV": [0.0, 0.38, 0.85, 0.99, 1.15], "bonded_neighbours_Å": {"Zn115": "O125 1.91, P132 2.31, Cl145 2.37, Cl130 2.40", "H129": "O123 0.97", "H131": "O128 0.96"}, "bonds_that_tie_it_to_the_surface_Å": {"Zn115": [1.91]}, "ligands'_bonds_to_metal_atoms_Å": ["Cl: Cl130–Zn115 2.40, Cl130–Zn120 2.31", "PMe₃: P132–Zn115 2.31", "Cl: Cl145–Zn115 2.37, Cl145–Zn117 2.35"], "rise_from_its_starting_place_Å": 2.08, "bader_charges_e": {"Zn115": 1.08, "Cl130": -0.66, "P132": 1.8, "Cl145": -0.65, "sum over the ligands": -0.99}, "gap_eV": {"r²SCAN+rVV10": 1.31, "HSE06-D3(BJ)": 2.6}, "dipole_e_Å": 0.79}, {"state": "the surface with 2 Cl and 2 PMe₃ on its Zn atom and 2 H on its O atoms", "formula": "Zn₆₄P₂C₆H₂₀O₆₄Cl₂", "other_starts_relaxed_by_dft_lie_higher_by_eV": [0.01, 0.01, 1.54, 1.68, 1.76, 1.78], "bonded_neighbours_Å": {"Zn115": "O125 1.93, P146 2.38, P133 2.38, Cl132 2.55", "H129": "O123 0.97", "H131": "O128 0.97"}, "bonds_that_tie_it_to_the_surface_Å": {"Zn115": [1.93]}, "ligands'_bonds_to_metal_atoms_Å": ["Cl: Cl130–Zn115 2.84, Cl130–Zn120 2.27", "Cl: Cl132–Zn115 2.55, Cl132–Zn117 2.30", "PMe₃: P133–Zn115 2.38", "PMe₃: P146–Zn115 2.38"], "rise_from_its_starting_place_Å": 2.34, "bader_charges_e": {"Zn115": 0.99, "Cl130": -0.7, "Cl132": -0.68, "P133": 1.76, "P146": 1.76, "sum over the ligands": -0.87}, "gap_eV": {"r²SCAN+rVV10": 1.31, "HSE06-D3(BJ)": 2.61}, "band_edges_from_the_vacuum_eV": {"r²SCAN+rVV10": {"highest_filled": -4.31, "lowest_empty": -3.0}, "HSE06-D3(BJ)": {"highest_filled": -5.17, "lowest_empty": -2.56}}, "dipole_e_Å": 1.18, "positions_Å": "Zn115 -5.61 1.56 17.31; Zn117 -7.47 2.74 15.30; Zn120 -3.08 0.01 15.29; O123 -9.29 -3.73 15.28; O125 -5.77 1.68 15.39; O128 -1.38 -1.04 15.23; H129 -10.11 -3.22 15.18; Cl130 -3.25 0.01 17.55; H131 -1.15 -1.19 16.16; Cl132 -7.71 2.98 17.58; P133 -4.18 3.12 18.41; C134 -2.50 3.38 17.77; C135 -4.82 4.81 18.58; C136 -3.88 2.61 20.14; H137 -1.97 2.43 17.69; H138 -1.94 4.05 18.44; H139 -2.62 3.86 16.80; H140 -4.21 5.38 19.28; H141 -5.86 4.79 18.91; H142 -4.77 5.28 17.59; H143 -4.83 2.55 20.68; H144 -3.41 1.63 20.14; H145 -3.23 3.33 20.64; P146 -6.53 -0.33 18.41; C147 -6.07 -0.27 20.18; C148 -6.04 -2.00 17.91; C149 -8.35 -0.42 18.46; H150 -4.99 -0.29 20.27; H151 -6.50 -1.12 20.71; H152 -6.45 0.65 20.62; H153 -6.48 -2.74 18.59; H154 -4.96 -2.10 17.92; H155 -6.44 -2.15 16.91; H156 -8.68 -0.82 17.50; H157 -8.67 -1.10 19.26; H158 -8.77 0.57 18.62"}, {"state": "PMe₃", "formula": "PC₃H₉", "bader_charges_e": {"P1": 1.6}}, {"state": "the surface without its Zn atom and with 2 H in its place", "formula": "Zn₆₃H₂O₆₄", "other_starts_relaxed_by_dft_lie_higher_by_eV": [0.09, 0.2], "bonded_neighbours_Å": {"H128": "O122 0.96", "H129": "O110 0.98", "O107": "Zn115 1.88, Zn104 1.93, Zn83 1.93", "O110": "H129 0.98, Zn117 1.96, Zn103 2.04, Zn86 2.06", "O122": "H128 0.96, Zn102 1.93, Zn99 1.94"}, "gap_eV": {"r²SCAN+rVV10": 1.29, "HSE06-D3(BJ)": 2.58}, "dipole_e_Å": 0.09, "positions_Å": "O107 -3.80 9.80 14.37; O110 -5.43 7.28 14.33; O122 -2.07 6.98 15.39; H128 -2.56 7.30 16.15; H129 -4.73 7.89 14.66"}, {"state": "ZnCl₂(PMe₃)₂", "formula": "ZnP₂C₆H₁₈Cl₂", "bonded_neighbours_Å": {"Zn1": "Cl2 2.24, Cl3 2.24, P17 2.34, P4 2.34"}, "bader_charges_e": {"Zn1": 0.93, "Cl2": -0.71, "Cl3": -0.71, "P4": 1.77, "P17": 1.77}, "homo_lumo_gap_eV": {"r²SCAN+rVV10": 5.15, "HSE06-D3(BJ)": 5.53}, "positions_Å": "Zn1 7.68 10.50 9.43; Cl2 6.04 10.13 7.96; Cl3 7.33 10.89 11.61; P4 8.73 8.41 9.52; C5 10.12 8.19 10.66; C6 7.45 7.30 10.16; C7 9.26 7.62 7.96; H8 10.38 7.14 10.79; H9 9.83 8.61 11.63; H10 10.99 8.73 10.30; H11 7.81 6.27 10.26; H12 6.59 7.33 9.48; H13 7.12 7.67 11.13; H14 8.44 7.68 7.25; H15 10.12 8.15 7.55; H16 9.53 6.57 8.12; P17 8.52 12.56 8.71; C18 8.92 12.76 6.95; C19 7.14 13.71 8.98; C20 9.90 13.31 9.61; H21 8.09 12.37 6.36; H22 9.82 12.19 6.70; H23 9.08 13.81 6.69; H24 7.40 14.73 8.68; H25 6.28 13.36 8.41; H26 6.88 13.69 10.04; H27 9.68 13.26 10.68; H28 10.05 14.35 9.32; H29 10.82 12.75 9.42"}, {"state": "HCl", "formula": "HCl", "bonded_neighbours_Å": {"H1": "Cl2 1.28"}, "bader_charges_e": {"H1": 0.29, "Cl2": -0.29}}, {"state": "H₂O", "formula": "H₂O", "bonded_neighbours_Å": {"H1": "O2 0.96"}, "bader_charges_e": {"H1": 0.57, "O2": -1.14}}]}, "run_times": ["r²SCAN+rVV10 relaxation in our DFT code, with the learned potential PET-MAD choosing the steps, 20 runs (128 to 158 atoms): 30 to 251 s each on 16 vCPUs (AMD EPYC, Intel Xeon).", "r²SCAN+rVV10 single point in our DFT code, with a search for lower electronic states, 20 runs (128 to 158 atoms): 63 to 365 s each on 16 vCPUs (AMD EPYC, AMD EPYC 9755, Intel Xeon).", "search for low forms with the learned potential PET-MAD and D3(BJ), 20 runs (129 to 158 atoms): 736 to 4,047 s each on 16 vCPUs (AMD EPYC, Intel Xeon).", "search for low forms with the learned potential PET-MAD and D3(BJ), 3 runs (128 to 129 atoms): 1,437 to 2,413 s each on 32 vCPUs (AMD EPYC).", "rev-vdW-DF2 single point in our DFT code, with a search for lower electronic states, 5 runs (128 to 158 atoms): 40 to 199 s each on 16 vCPUs (AMD EPYC, Intel Xeon).", "RPBE single point in our DFT code, with a search for lower electronic states, 5 runs (128 to 158 atoms): 31 to 133 s each on 16 vCPUs (AMD EPYC, AMD EPYC 9755, Intel Xeon).", "HSE06-D3(BJ) single point in our DFT code, with a search for lower electronic states, 2 runs (128 to 129 atoms): 13 to 17 s each on one H200.", "ωB97M-V single point in our DFT code, with a search for lower electronic states (128 atoms): 30 s on one H100.", "HSE06-D3(BJ) single point in our DFT code, with a search for lower electronic states, 2 runs (145 to 158 atoms): 760 to 923 s each on 16 vCPUs (Intel Xeon).", "ωB97M-V single point in our DFT code, with a search for lower electronic states, 2 runs (145 to 158 atoms): 935 to 1,948 s each on 16 vCPUs (AMD EPYC, Intel Xeon).", "search for a molecule's low forms with the learned potential OrbMol-v2, 4 runs (2 to 29 atoms): 8 to 138 s each on 8 vCPUs (AMD EPYC).", "r²SCAN+rVV10 relaxation of a molecule in our DFT code, with the learned potential OrbMol-v2 choosing the steps, 4 runs (2 to 29 atoms): 13 to 68 s each on 16 vCPUs (AMD EPYC).", "r²SCAN+rVV10 single point of a molecule in our DFT code, with a search for lower electronic states, 3 runs (2 to 13 atoms): 32 to 38 s each on 8 vCPUs (AMD EPYC).", "rev-vdW-DF2 single point of a molecule in our DFT code, with a search for lower electronic states, 3 runs (2 to 13 atoms): 18 to 22 s each on 8 vCPUs (AMD EPYC).", "RPBE single point of a molecule in our DFT code, with a search for lower electronic states, 3 runs (2 to 13 atoms): 9 to 13 s each on 8 vCPUs (AMD EPYC).", "HSE06-D3(BJ) single point of a molecule in our DFT code, with a search for lower electronic states, 3 runs (2 to 13 atoms): 17 to 32 s each on 8 vCPUs (AMD EPYC).", "ωB97M-V single point of a molecule in our DFT code, with a search for lower electronic states, 3 runs (2 to 13 atoms): 60 to 83 s each on 8 vCPUs (AMD EPYC).", "HSE06-D3(BJ) single point in our DFT code, with a search for lower electronic states (129 atoms): 26 s on one H100.", "ωB97M-V single point in our DFT code, with a search for lower electronic states, 2 runs (129 atoms): 30 to 35 s each on one H200.", "r²SCAN+rVV10 single point of a molecule in our DFT code, with a search for lower electronic states (29 atoms): 41 s on 16 vCPUs (AMD EPYC).", "rev-vdW-DF2 single point of a molecule in our DFT code, with a search for lower electronic states (29 atoms): 42 s on 16 vCPUs (AMD EPYC).", "RPBE single point of a molecule in our DFT code, with a search for lower electronic states (29 atoms): 23 s on 16 vCPUs (Intel Xeon).", "HSE06-D3(BJ) single point of a molecule in our DFT code, with a search for lower electronic states (29 atoms): 11 s on one H200.", "ωB97M-V single point of a molecule in our DFT code, with a search for lower electronic states (29 atoms): 22 s on one H200.", "r²SCAN+rVV10 single point of the bulk crystal in our DFT code, with a search for lower electronic states (4 atoms): 4 s on 16 vCPUs (AMD EPYC).", "rev-vdW-DF2 single point of the bulk crystal in our DFT code, with a search for lower electronic states (4 atoms): 4 s on 16 vCPUs (AMD EPYC).", "RPBE single point of the bulk crystal in our DFT code, with a search for lower electronic states (4 atoms): 4 s on 16 vCPUs (AMD EPYC).", "HSE06-D3(BJ) single point of the bulk crystal in our DFT code, with a search for lower electronic states (4 atoms): 14 s on one H200.", "ωB97M-V single point of the bulk crystal in our DFT code, with a search for lower electronic states (4 atoms): 14 s on one H100."]}